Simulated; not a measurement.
{"formula": "Sr2CoGe2", "space_group": "C2/m", "property": "magnetic ground state among collinear orders", "method": {"name": "r²SCAN", "program": "dft", "known_error": "On metals of V to Ni other than oxides and halides in our tests, it told rightly whether a magnet has a net moment or is an antiferromagnet in 82 of 96, made strong magnets' net moments 14% too large on average, and gave moments to 13 of 22 that have no magnetic order. Its competing phases and elements may have used any of our builds. Put on one zero, their energies agreed within 0.13 meV per atom in nine of ten, but about one magnetic run in fifty ended in another state."}, "notes": ["The moments are spins alone, and a site's is that within a sphere whose radius is about 0.4 of its atom's shortest bond.", "A label such as Ge2 counts that element's sites, in the structure's order.", "r²SCAN puts the magnetic metals Cr, Fe and Co too low in energy beside many of their compounds, so one that has been made can seem unstable, most of all where that element is among its competing phases.", "Plain r²SCAN's moments in the antiferromagnetic metals that we tested were about right where the measured ones are large, but 1 to 2 μB too high where those are about 2 μB or less. Plain r²SCAN also gives moments, small or large, to many metals that have no magnetic order."], "caution": "Some of these results are doubtful; see the notes after them.", "values": {"magnetic_order": "antiferromagnetic", "kind_of_order_is_decided_in_this_method": true, "net_moment_μB_per_formula_unit": 0.0, "site_moments_μB": {"Co": [1.62, -1.62], "Ge2": [0.03, -0.03]}, "list_of_orders": [{"order": "the ground state's order (spins opposed in half of the Co–Co pairs at 3.37 Å, all at 5.90 Å and all at 6.99 Å)", "energy_meV_per_magnetic_atom": -65}, {"order": "spins opposed in half of the Co–Co pairs at 3.37 Å, none at 5.90 Å and all at 6.99 Å", "energy_meV_per_magnetic_atom": -61}, {"order": "spins opposed in all of the Co–Co pairs at 3.37 Å, all at 5.90 Å and all at 6.99 Å", "energy_meV_per_magnetic_atom": -50}, {"order": "spins opposed in all of the Co–Co pairs at 3.37 Å, all at 5.90 Å and none at 6.99 Å", "energy_meV_per_magnetic_atom": -47}, {"order": "parallel spins", "energy_meV_per_magnetic_atom": 0}]}, "structure": {"cell": {"a": 11.869, "b": 4.412, "c": 10.886, "beta": 120.61}, "sites": [["Sr", "4i", 0.0015, 0, 0.1649], ["Sr", "4i", 0.1813, 0, 0.6023], ["Co", "4i", 0.2866, 0, 0.1277], ["Ge", "4i", 0.3219, 0, 0.9313], ["Ge", "4i", 0.4963, 0, 0.3692]], "relaxed_in": "r²SCAN", "starting_structure": "a calculated one from the Alexandria database"}, "ground_state": {"method": "r²SCAN", "program": "dft", "energy_above_hull_meV_per_atom": 153}, "notes_on_the_results": {"notes": ["By their coarse meshes of k-points, the list's energies can be several meV off.", "Spins are opposed in half of the Co–Co pairs at 3.30 Å and in all at 4.41 Å. The spins form alternating (111) layers, 3.5 Å apart.", "This is the lowest state found from 13 collinear starts. The list's distances and energies, per Co, are from rougher runs with fewer k-points, on the structure relaxed from parallel spins. With the two compared states relaxed and with the full k-points, this state lies 79 meV per Co below parallel spins. The list leaves out further states, from −47 up.", "By our own fit to the orders' energies, the Co–Co pairs at 3.37 Å favour opposed spins, yet this order has half of them parallel. So a non-collinear order, which this search leaves out, is likely to be lower.", "In its magnetic order, a distortion strains the crystal by up to 0.5% and shifts atoms by up to 0.05 Å, which is averaged out in the structure that is given."]}}